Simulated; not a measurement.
{"material": "amorphous SiO₂/largely crystalline HfO₂ with an oxide layer of 75% Dy and 25% Cs", "family": "dipole layers between amorphous silica and largely crystalline hafnia", "design": {"dopant": "Dy", "codopant": "Cs", "share": 25}, "added_cations_1e14_per_cm2": {"Cs": 1.81, "Dy": 5.44}, "method": "Learned potentials made this structure. NEP89 quenched the two films, and PET-MAD relaxed them, and then, with every mass set to 25 u, melted the middle of the stack at 5000 K, held it at 3200 K for 4.5 ps, cooled it to 1400 K in 9 ps and then to 100 K, and relaxed it. r²SCAN in our DFT code at 500 eV (PAW, Γ point, dipole correction) then relaxed it for up to 12 steps, towards 0.12 eV/Å. Atoms tagged 0 stayed where the potentials put them, and those tagged 2 moved as one body. The undoped stacks' and crystalline oxides' values were calculated beforehand in our DFT code, with the same PAW files. A threshold shift is the vacuum step of a blank, which is the same stack with a layer of HfO₂, less this stack's. The learned potential is poor for open 4f shells, so it melted Y in place of Dy, and only the DFT relaxation tells the two apart. There Dy is trivalent, with its 4f electrons held in the core, so their levels are left out of the gap.", "check_against_measurements": "This method missed its check: for six elements, differences between mean shifts were 0.32 V off, where 0.25 was allowed and predicting no change gives 0.44. That supports a large change's direction, and not its size. The other quantities are unchecked. No measured shift was compared for Cs. Measured with Dy alone, in other stacks: about −0.25 V from a 1 nm cap, of which an unknown share reached the interface (Van Elshocht et al., Journal of Vacuum Science and Technology B 27, 209, 2009).", "limits": "There is no silicon channel, gate metal or fixed charge, and the layer was put at the interface by hand. The potentials have no explicit long-range electrostatics. PET-MAD's energies favour large dipoles more than r²SCAN's do, so it probably exaggerates differences between layers. The slab's free faces can set its gap. The melt's height is fixed by an assumed volume for each oxide, which the added thickness mostly repeats.", "note": "This is one small glass. Its step scatters from glass to glass by 0.6 to 1.2 V, depending on the layer, so only the mean of many is a prediction. A state's shares are as our DFT code divides it among the atoms, and another division would give other shares.", "caution": "Some of these results are doubtful; see the notes after them.", "zero_of_the_shifts": "The blank only adds HfO₂ to HfO₂, which should shift nothing, yet its vacuum step lies 0.26 ± 0.05 V from that of the stack with no layer, for an unknown cause. So the zero of these shifts is unsure by about that much, and those from the blank were mostly more negative than the measured ones.", "threshold_shift_of_all_cells_V": {"mean": -0.76, "standard_error": 0.079, "cells": 125, "mean_from_the_stack_with_no_layer": -0.489}, "r2SCAN": {"vacuum_step_hafnia_less_silica_eV": -0.841, "slab_gap_eV": 4.017, "highest_filled_state_shares": {"O": 0.94, "Si": 0.0, "Hf": 0.04, "Dy": 0.02, "Cs": 0.0}, "lowest_empty_state_shares": {"O": 0.56, "Si": 0.05, "Hf": 0.09, "Dy": 0.24, "Cs": 0.07}, "threshold_shift_V": -0.839, "largest_force_left_eV_per_angstrom": 1.68, "dopants": {"Cs": {"effective_coordination_number": 8.3, "oxygen_bond_angstrom": 3.198, "share_of_its_oxygens_on_Si": 0.81, "share_of_its_oxygens_on_Hf": 0.38}, "Dy": {"effective_coordination_number": 5.12, "oxygen_bond_angstrom": 2.226, "share_of_its_oxygens_on_Si": 0.33, "share_of_its_oxygens_on_Hf": 0.62}}, "Si_O_Si_bridges": 42, "oxygens_on_one_Si": 12, "O_O_bonds": 0}, "structure_from_the_learned_potentials": {"cell_angstrom": [10.5, 10.5, 30.0], "elements": "O O Si O O Si O Si Si O O O Si O O O O O O O O O O Si O O O O O Si Si O Si Si O O O O Si O O O O Si Si O Si Si Si O O Si Si O Si O O O Si O O O Si O Si O O Si O O O Si O O Hf O O O Hf O Hf O O O O O O Hf O O Hf O O O O O Hf O Hf O Hf O Hf O Hf Hf O Hf Hf Hf O Hf O O Hf O O Hf O Hf O Hf O O O O O O O O Hf Hf O Hf O O O O Hf O Hf O O O O O Dy Cs O Dy O O Dy O Cs O Dy O O Dy Dy O", "tags": "101110010000011110111100011001100101111000100010100000101101001000011010121221211211122112111121122211222212222121212122112212211112111222211212111111111111111111", "positions_angstrom": [[9.156, 9.476, 13.942], [4.267, 9.809, 9.039], [1.429, 6.426, 11.933], [0.726, 5.083, 12.559], [8.976, 6.737, 10.399], [1.011, 0.326, 6.992], [6.202, 9.382, 7.119], [6.016, 3.52, 11.618], [4.406, 6.244, 7.46], [1.91, 1.123, 5.89], [3.037, 5.492, 7.851], [6.726, 3.792, 5.431], [10.164, 8.204, 6.879], [1.062, 6.611, 10.347], [2.941, 1.313, 10.205], [0.69, 7.575, 12.846], [9.69, 3.16, 11.598], [7.624, 4.59, 7.849], [2.423, 9.25, 10.687], [7.054, 2.262, 11.643], [0.216, 2.938, 14.075], [3.012, 6.469, 12.04], [8.337, 10.475, 8.109], [10.288, 6.881, 9.42], [7.386, 8.302, 9.158], [2.292, 3.862, 9.683], [9.001, 0.698, 11.834], [5.408, 3.419, 7.713], [9.9, 5.67, 8.414], [8.295, 9.959, 12.637], [5.482, 9.591, 13.913], [10.489, 1.35, 7.697], [3.357, 1.663, 6.417], [2.91, 2.823, 10.788], [8.288, 2.269, 6.777], [1.853, 2.8, 12.03], [4.416, 3.16, 11.43], [8.011, 3.698, 14.896], [7.673, 7.682, 10.628], [9.252, 4.658, 5.927], [2.946, 2.609, 7.698], [0.332, 9.541, 6.266], [6.268, 7.258, 11.229], [2.288, 4.052, 8.026], [7.985, 3.82, 6.459], [8.599, 2.178, 9.413], [8.582, 2.091, 11.079], [4.647, 9.438, 7.498], [2.782, 10.314, 9.583], [0.233, 6.815, 6.244], [1.908, 10.267, 8.216], [6.268, 4.406, 8.702], [8.918, 1.454, 8.015], [4.84, 5.424, 6.095], [5.183, 6.843, 15.554], [10.433, 8.205, 8.493], [5.798, 8.081, 14.576], [6.498, 4.193, 10.241], [7.622, 9.087, 7.772], [8.399, 8.749, 11.613], [4.16, 0.255, 6.645], [5.475, 5.844, 8.669], [0.458, 3.496, 12.585], [4.175, 7.852, 7.251], [10.364, 5.351, 6.882], [8.543, 8.26, 6.72], [1.026, 4.237, 7.025], [7.285, 4.97, 14.205], [8.383, 6.144, 13.918], [4.233, 2.712, 5.501], [6.356, 4.423, 12.92], [5.255, 3.833, 6.116], [3.244, 0.503, 17.308], [6.588, 0.834, 24.509], [6.818, 2.498, 20.444], [6.591, 4.333, 24.519], [1.337, 0.832, 24.509], [0.03, 4.427, 16.809], [2.632, 9.574, 24.14], [2.774, 4.386, 20.879], [7.023, 5.983, 20.3], [9.358, 2.582, 22.75], [5.463, 0.841, 20.914], [2.968, 5.741, 18.696], [5.501, 2.622, 18.887], [9.029, 7.834, 24.561], [6.636, 6.08, 22.557], [4.193, 4.296, 19.473], [5.57, 4.245, 20.987], [6.633, 9.583, 22.552], [1.626, 6.1, 20.406], [0.355, 9.831, 18.721], [8.34, 5.977, 18.703], [5.427, 7.946, 20.872], [6.637, 2.59, 22.555], [8.053, 4.073, 20.252], [9.372, 0.951, 18.37], [1.385, 6.078, 22.557], [2.635, 2.577, 24.143], [6.589, 7.835, 24.51], [6.64, 9.567, 20.452], [8.571, 2.73, 17.676], [7.884, 9.58, 24.136], [4.105, 9.576, 22.75], [10.471, 0.831, 23.036], [7.885, 2.58, 24.14], [8.33, 9.683, 17.783], [7.885, 6.08, 24.142], [2.633, 6.075, 24.145], [10.47, 7.83, 23.036], [3.778, 7.828, 24.567], [9.649, 2.973, 15.844], [3.783, 4.326, 24.569], [0.156, 2.474, 19.018], [5.219, 7.828, 23.039], [0.134, 7.851, 20.854], [4.107, 6.078, 22.756], [1.385, 9.558, 20.51], [1.336, 7.827, 24.512], [10.474, 4.331, 23.04], [2.483, 8.181, 17.52], [4.127, 1.024, 18.963], [9.029, 0.828, 24.56], [9.356, 9.582, 22.744], [0.215, 7.728, 15.852], [3.777, 0.822, 24.563], [1.387, 2.587, 22.556], [2.957, 2.746, 18.942], [0.237, 4.383, 20.734], [0.29, 0.82, 20.998], [9.647, 4.37, 18.832], [5.224, 4.33, 23.043], [2.729, 0.594, 20.304], [1.522, 2.532, 20.446], [5.553, 7.553, 16.986], [4.109, 2.58, 22.756], [1.383, 9.578, 22.553], [9.032, 4.329, 24.563], [5.218, 0.828, 23.037], [7.871, 7.979, 20.273], [9.746, 7.583, 14.143], [1.34, 4.33, 24.518], [0.421, 6.134, 18.752], [9.357, 6.08, 22.753], [5.439, 9.782, 18.746], [4.27, 9.433, 12.901], [1.491, 9.899, 16.843], [4.529, 2.89, 15.363], [10.298, 1.08, 16.492], [4.22, 8.019, 11.275], [6.78, 10.179, 13.097], [5.534, 5.843, 19.056], [6.426, 9.482, 16.77], [7.924, 0.845, 19.939], [1.546, 0.01, 13.101], [3.661, 6.33, 15.574], [9.452, 7.88, 18.824], [2.632, 7.921, 20.384], [6.156, 5.568, 15.225], [4.237, 7.668, 18.855], [1.76, 6.295, 16.796], [5.377, 0.048, 15.21]]}, "structure_after_r2SCAN": {"cell_angstrom": [10.5, 10.5, 30.0], "elements": "O O Si O O Si O Si Si O O O Si O O O O O O O O O O Si O O O O O Si Si O Si Si O O O O Si O O O O Si Si O Si Si Si O O Si Si O Si O O O Si O O O Si O Si O O Si O O O Si O O Hf O O O Hf O Hf O O O O O O Hf O O Hf O O O O O Hf O Hf O Hf O Hf O Hf Hf O Hf Hf Hf O Hf O O Hf O O Hf O Hf O Hf O O O O O O O O Hf Hf O Hf O O O O Hf O Hf O O O O O Dy Cs O Dy O O Dy O Cs O Dy O O Dy Dy O", "tags": "101110010000011110111100011001100101111000100010100000101101001000011010121221211211122112111121122211222212222121212122112212211112111222211212111111111111111111", "positions_angstrom": [[8.322, 9.647, 14.047], [4.267, 9.809, 9.039], [1.272, 6.488, 11.983], [0.612, 5.101, 12.532], [8.955, 6.737, 10.38], [1.011, 0.326, 6.992], [6.202, 9.382, 7.119], [5.931, 3.49, 11.566], [4.406, 6.244, 7.46], [1.91, 1.123, 5.89], [3.037, 5.492, 7.851], [6.726, 3.792, 5.431], [10.164, 8.204, 6.879], [1.034, 6.602, 10.37], [2.789, 1.234, 10.244], [0.395, 7.618, 12.802], [9.694, 3.032, 11.6], [7.624, 4.59, 7.849], [2.396, 9.093, 10.588], [7.031, 2.3, 11.672], [0.159, 2.977, 14.067], [2.838, 6.592, 12.232], [8.337, 10.475, 8.109], [10.288, 6.881, 9.42], [7.386, 8.302, 9.158], [2.235, 3.831, 9.672], [8.781, 0.565, 11.66], [5.408, 3.419, 7.713], [9.9, 5.67, 8.414], [7.859, 9.982, 12.482], [5.124, 9.913, 13.56], [10.489, 1.35, 7.697], [3.357, 1.663, 6.417], [2.84, 2.769, 10.76], [8.288, 2.269, 6.777], [1.836, 2.847, 12.048], [4.361, 3.079, 11.342], [7.78, 3.846, 14.792], [7.6, 7.61, 10.609], [9.252, 4.658, 5.927], [2.946, 2.609, 7.698], [0.332, 9.541, 6.266], [6.175, 7.191, 11.141], [2.288, 4.052, 8.026], [7.985, 3.82, 6.459], [8.599, 2.178, 9.413], [8.518, 2.07, 11.056], [4.647, 9.438, 7.498], [2.776, 10.234, 9.577], [0.233, 6.815, 6.244], [1.908, 10.267, 8.216], [6.268, 4.406, 8.702], [8.918, 1.454, 8.015], [4.84, 5.424, 6.095], [5.018, 7.195, 15.075], [10.433, 8.205, 8.493], [5.254, 8.176, 13.698], [6.489, 4.162, 10.226], [7.622, 9.087, 7.772], [8.309, 8.564, 11.803], [4.16, 0.255, 6.645], [5.475, 5.844, 8.669], [0.414, 3.514, 12.579], [4.175, 7.852, 7.251], [10.364, 5.351, 6.882], [8.543, 8.26, 6.72], [1.026, 4.237, 7.025], [7.052, 5.077, 14.062], [8.171, 6.191, 13.639], [4.233, 2.712, 5.501], [6.108, 4.448, 12.846], [5.255, 3.833, 6.116], [3.119, 0.992, 16.827], [6.544, 1.378, 23.869], [6.824, 3.108, 19.807], [6.547, 4.877, 23.878], [1.293, 1.375, 23.869], [-0.195, 4.874, 16.407], [2.588, 10.118, 23.5], [2.78, 4.896, 20.234], [6.899, 6.618, 19.754], [9.314, 3.125, 22.11], [5.418, 1.384, 20.23], [2.901, 6.29, 18.114], [5.508, 3.166, 18.226], [8.986, 8.377, 23.921], [6.592, 6.624, 21.917], [4.218, 4.86, 18.776], [5.481, 4.802, 20.338], [6.589, 10.127, 21.912], [1.642, 6.62, 19.829], [0.366, 10.243, 18.252], [8.264, 6.531, 18.174], [5.459, 8.459, 20.151], [6.593, 3.134, 21.915], [7.994, 4.753, 19.895], [9.516, 1.435, 18.498], [1.341, 6.621, 21.917], [2.591, 3.121, 23.503], [6.545, 8.378, 23.87], [6.785, 10.107, 19.737], [8.461, 3.188, 17.684], [7.84, 10.124, 23.495], [4.061, 10.12, 22.11], [10.427, 1.375, 22.395], [7.841, 3.123, 23.499], [8.142, 10.164, 18.06], [7.841, 6.624, 23.502], [2.59, 6.619, 23.504], [10.426, 8.374, 22.396], [3.734, 8.371, 23.927], [9.448, 3.262, 15.75], [3.739, 4.87, 23.929], [0.265, 3.099, 18.465], [5.175, 8.372, 22.399], [0.209, 8.377, 20.281], [4.063, 6.622, 22.116], [1.527, 10.031, 19.908], [1.292, 8.371, 23.872], [10.43, 4.875, 22.4], [2.287, 8.657, 16.908], [4.161, 1.566, 18.411], [8.985, 1.372, 23.92], [9.312, 10.125, 22.104], [-0.3, 8.034, 15.619], [3.733, 1.366, 23.922], [1.343, 3.131, 21.916], [2.998, 3.287, 18.285], [0.224, 4.939, 20.223], [0.149, 1.319, 20.228], [9.53, 4.91, 18.457], [5.18, 4.874, 22.403], [2.709, 1.201, 19.768], [1.639, 3.141, 19.836], [5.63, 8.195, 16.267], [4.066, 3.124, 22.116], [1.339, 10.122, 21.913], [8.989, 4.872, 23.923], [5.175, 1.372, 22.397], [7.934, 8.405, 19.967], [9.288, 7.766, 13.909], [1.296, 4.874, 23.877], [0.374, 6.617, 18.271], [9.313, 6.624, 22.113], [5.422, 10.315, 18.087], [3.695, 9.995, 12.816], [1.368, 10.462, 16.358], [3.812, 3.302, 14.78], [10.005, 1.389, 16.367], [4.165, 8.108, 11.614], [6.267, 10.221, 12.352], [5.495, 6.408, 18.349], [6.732, 10.028, 16.379], [7.956, 1.466, 19.811], [1.006, 0.034, 12.672], [3.528, 6.66, 15.326], [9.452, 8.349, 18.425], [2.699, 8.449, 19.752], [5.96, 5.858, 14.974], [4.204, 8.208, 18.117], [1.53, 6.736, 16.327], [5.488, 0.343, 14.85]]}, "notes_on_the_results": {"known_limit": "Where our DFT code holds a lanthanide's 4f shell in the core, it uses pslibrary's PAW files with an added f projector. That projector was set by agreement with VASP, so a repeat in VASP isn't wholly independent. "}, "run_times": ["melt and quench of 2 cells with the learned potential PET-MAD, 64 runs (162 atoms): 1,912 to 5,877 s each on 4 vCPUs (AMD EPYC, Intel Xeon).", "r²SCAN relaxation in our DFT code, 126 runs (162 atoms): 134 to 1,678 s each on 16 vCPUs (AMD EPYC, Intel Xeon).", "HSE06 single point in our DFT code, 4 runs (162 atoms): 499 to 772 s each on 16 vCPUs (AMD EPYC)."]}